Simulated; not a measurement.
{"formula": "Sr2MgReO6", "space_group": "I4/m", "property": "Bader charges", "method": {"name": "r²SCAN, with Bader's analysis of the density", "program": "our DFT code", "known_error": "In our tests on over 100 crystals, our DFT code's and VASP's mean charges of an element differed by 0.01 e in the median, and by about 0.3 e at most, in perchlorates, where our DFT code's match a calculation with all the electrons."}, "notes": ["A Bader charge is not an oxidation state: in a salt it's usually smaller, and in an alloy it also counts how the atoms share the space.", "Our own script averages the atoms' charges, and gives any maximum of the density on a bond between two like atoms of a non-metal or metalloid to those atoms.", "Electrons between the atoms, as in an electride, count as an atom's unless the density has a maximum there.", "The values leave out spin–orbit coupling.", "The remaining notes are on the crystal's structure and ground state.", "Without a U, r²SCAN can turn an insulating oxide or halide with moments into a metal.", "The magnetic orders were compared without spin–orbit coupling, which is strong on Re, and can change which is lowest.", "r²SCAN can give a metal moments that are too large, or that the real one lacks, and can choose the wrong order."], "caution": "The crystal's structure or ground state is in some doubt; see the notes after the results.", "values": {"mean_charges_e": {"Sr": 1.64, "Mg": 1.76, "Re": 2.82, "O": -1.31}, "mean_basin_volumes_Å3": {"Sr": 15.8, "Mg": 4.4, "Re": 9.0, "O": 12.9}}, "structure": {"cell": {"a": 5.555, "c": 7.934}, "sites": [["Sr", "4d", 0, 0.5, 0.25], ["Mg", "2a", 0, 0, 0], ["Re", "2b", 0, 0, 0.5], ["O", "4e", 0, 0, 0.2583], ["O", "8h", 0.2299, 0.2874, 0]], "relaxed_in": "r²SCAN", "starting_structure": "a calculated one from the Materials Project"}, "ground_state": {"method": "r²SCAN", "program": "our DFT code", "energy_above_hull_meV_per_atom": 0, "magnetic_order": "ferromagnetic"}, "notes_on_the_results": {"notes": ["The remaining notes are on the crystal's structure and ground state.", "The Re ions lie on a symmetry axis and, by a rough count from the net moment, may have their d level partly filled. Uniform strains that split it led to no clearly lower state, but no run started from a Jahn–Teller distortion that alternates from ion to ion. So r²SCAN could have missed a gap that needs such a distortion, or an order of the orbitals or charges."]}, "run_times": {"this_property": ["Our DFT code, r²SCAN single point with Bader charges (10 atoms, 1,024 k-points, spin-polarised): 23 s on 16 vCPUs (AMD EPYC)."]}}